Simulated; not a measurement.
{"formula": "Ba3HfF10", "space_group": "Cmcm", "property": "point defect", "of": {"defect": "interstitial H"}, "method": {"name": "r²SCAN supercell at one k-point, searched from several starting structures in PBEsol, relaxed in VASP, given its energies by single points in our DFT code, corrected for its size, and set against HSE06's band edges", "program": "VASP 6.6.1 for the supercells' structures, with our DFT code for their energies, our DFT code for the band edges and the permittivity, and pydefect 0.10.1 for the correction", "known_error": "Hydrogen's levels were 0.07 eV from measured ones on average in eight semiconductors, though in wide gaps it came out deep where a shallow state is also seen; formation energies were 0.5 eV off for Schottky and Frenkel pairs, nearly all in halides, and a like calculation of neutral oxygen vacancies was 0.8 eV off. All those tests but the oxygen vacancies' had VASP's energies for the supercells, and not our DFT code's. The cells weren't relaxed again in our DFT code, which would usually change the energies only slightly."}, "notes": ["Charges from +1 to −1 were calculated, in a supercell of 56 atoms whose images lie 10.6 Å apart. There, at one mean-value k-point, away from Γ, VASP relaxed eleven defect structures with PBEsol, and then, with r²SCAN, the best at each charge that the defect held. A relaxation stops, often at its first step in the second functional, once it is predicted to gain under 4 meV more in the first or 8 meV in the second, and that gain is counted. One that runs out of steps may have up to 50 meV left. The size correction (after Kumagai and Oba) uses a static permittivity of 8.1 to 13.9 by axis.", "Only its likeliest places were calculated, so a lower one may have been missed. Only the nearest neighbours are listed, so longer bonds may be left out. HSE06 often makes so wide a gap too narrow, by a few tenths of an eV or, in the widest, by over 2 eV, so levels may lie further from one edge or both than is given, and one just inside the true gap may be missed. The edges' error also passes into the formation energies of charged states, and of those with a shallow or localised carrier.", "The remaining notes are on the crystal's structure and ground state.", "The gap of a halide in r²SCAN is typically 25 to 35% too narrow, by our tests."], "values": {"host_band_gap_eV": 8.95, "stable_charges": [1, -1], "transition_levels": [{"charges": "+1/-1", "above_valence_band_eV": 5.84, "below_conduction_band_eV": 3.11}], "formation_energy_with_fermi_level_at_valence_band_top_eV": {"+1": -3.75, "0": 3.06, "-1": 7.93}, "formation_energy_with_fermi_level_in_mid_gap_eV": 0.73, "growth_for_these_energies": {"favours_the_defect": "most", "chemical_potentials_from_elements_at_0_K_eV": {"H": -0.71}, "in_equilibrium_with": ["H₂ gas at 1000 K and 1 bar"]}}, "structure": {"cell": {"a": 10.964, "b": 13.302, "c": 6.084}, "sites": [["Ba", "4c", 0, 0.1117, 0.25], ["Ba", "8g", 0.2133, 0.3884, 0.25], ["Hf", "4c", 0, 0.68, 0.25], ["F", "8e", 0.1387, 0, 0], ["F", "8f", 0, 0.3976, 0.0394], ["F", "8g", 0.1621, 0.5961, 0.25], ["F", "16h", 0.1165, 0.2315, 0.5412]], "relaxed_in": "r²SCAN", "starting_structure": "a guess, made by putting other elements into another crystal's structure, and relaxing or resizing it with learned potentials"}, "ground_state": {"method": "r²SCAN", "program": "our DFT code", "energy_above_hull_meV_per_atom": 4, "magnetic_order": "none"}, "notes_on_the_results": {"notes": ["Aligned by the mean electrostatic potential, HSE06's valence-band top lies 1.06 eV below r²SCAN's, and its conduction-band bottom 0.57 eV above r²SCAN's, whose gap is 7.33 eV with the supercell's settings. These values leave out spin–orbit coupling, which hardly changes the ground state's gap. Unless it is said below, a deep level stays put while those edges move, so its depth changes by that edge's shift.", "The formation energies and levels are from single points in our DFT code with r²SCAN, at the same k-point, on the structures that VASP relaxed: the perfect cell's and the defect's at charges of +1, 0 and −1. The elements' energies are our DFT code's too, as the chemical potentials are. The structures, the spins and the orbitals that decide which states count are VASP's. So are r²SCAN's own gap and band edges above.", "The level (+1/−1) takes more than one electron at once (negative U), and there the charge 0 lies 0.97 eV higher.", "At a charge of +1, it has 2 F at 1.14 Å. At a charge of −1, it has 1 Hf at 1.95 Å and 4 F at 2.29 to 2.32 Å.", "H₂ is taken as no richer than at 1000 K and 1 bar, and all else is at 0 K. Steam and hydrogen's other gaseous compounds are counted only as solids at 0 K, so in a crystal that hydrogen reduces easily the true formation energy is higher. With the Fermi level less than 3.75 eV above the valence-band top, or less than 1.02 eV below the conduction-band bottom, its energy is below zero, so it would form until it had pushed the Fermi level back."]}, "run_times": {"this_property": ["Our DFT code, r²SCAN single point (28 atoms, 24 k-points): 13 s on 4 vCPUs (AMD EPYC).", "Our DFT code, HSE06 single point with band energies (28 atoms, 3×3×3 k-mesh, bands at 1 k-point): 2.8 min on 16 vCPUs (AMD EPYC).", "Our DFT code, r²SCAN single point with band energies (28 atoms, 54 k-points, bands at 4 k-points): 26 s on 4 vCPUs (AMD EPYC).", "Our DFT code, r²SCAN DFPT Γ-point phonons, permittivity and Born charges with their ground state (28 atoms, 24 k-points, further k-points of its own for the field's response): 64 s on 16 vCPUs (AMD EPYC).", "pydefect, finite-size charge corrections, 11 runs: 2 to 3 s each on 4 vCPUs (AMD EPYC), summing to 24 s.", "Our DFT code, r²SCAN single point, 4 runs (1 k-point): from 18 s (56 atoms) to 87 s (57 atoms, spin-polarised) on 4 vCPUs (Intel Xeon), summing to 3.3 min.", "Its runs, timed or not, include those on the perfect crystal, and any on an element, but not those behind its hull of competing phases."]}}